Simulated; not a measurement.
{"formula": "CaCuP", "space_group": "I4_1md", "property": "plasma frequency and Fermi velocity", "method": {"name": "r²SCAN", "program": "The DFT code and BoltzTraP2 26.3.1", "known_error": "In our tests on 28 metals, its plasma frequencies missed the measured ones by 13% in the median and were mostly too high, most of all in the magnets Fe and FeSn, at 1.7 and 2.6 times the measured."}, "notes": ["BoltzTraP2 interpolated the bands from 180 irreducible k-points. The sums over the Fermi surface are at 300 K, without spin–orbit coupling. The plasma frequency is Drude's, unscreened. All electrons are taken to have one mean free path λ, which isn't calculated. Correlations that make electrons heavier are left out."], "caution": "The crystal's structure or ground state is in some doubt; see the notes after the results.", "structure": {"cell": {"a": 4.009, "c": 13.776}, "sites": [["Ca", "4a", 0, 0, 0], ["Cu", "4a", 0, 0, 0.4162], ["P", "4a", 0, 0, 0.5841]], "relaxed_in": "r²SCAN", "starting_structure": "a calculated one from the Alexandria database"}, "values": {"plasma_frequency_eV": 1.82, "rms_fermi_velocity_1e5_m_per_s": 2.89, "resistivity_times_mean_free_path_1e-16_ohm_m2": 44.9, "lowest_plasma_frequency_eV": 1.67, "highest_plasma_frequency_eV": 1.89, "resistivity_times_mean_free_path_along_best_axis_1e-16_ohm_m2": 39.1, "resistivity_times_mean_free_path_along_worst_axis_1e-16_ohm_m2": 63.7}, "ground_state": {"method": "r²SCAN", "program": "dft", "energy_above_hull_meV_per_atom": 60, "magnetic_order": "none"}, "notes_on_the_results": {"notes": ["The plasma frequency is 1.89 eV in the ab plane and 1.67 along c, with a root mean square of 1.82. On their own k-mesh, these sums have 0.28 states per eV and atom at the Fermi level.", "The resistivity times λ is 39.1 × 10⁻¹⁶ Ω m² in the ab plane and 63.7 along c, with a harmonic mean of 44.9.", "The remaining notes are on the crystal's structure and ground state.", "The crystal lies 60 meV per atom above another structure of this formula, one from the Materials Project in space group P6_3/mmc."]}, "run_times": {"this_property": ["r²SCAN single point with band energies, 3 runs (6 atoms, 400 k-points): from 23 s (bands at 87 k-points) to 56 s (bands at 180 k-points) on 4 vCPUs (Intel Xeon), summing to 2.0 min.", "BoltzTraP2, band interpolation and Boltzmann transport, 2 runs (6 atoms, 4 bands): 3 s (87 irreducible k-points) and 4 s (180 irreducible k-points) on 4 vCPUs (AMD EPYC).", "Together these used 8.4 vCPU-minutes."]}}